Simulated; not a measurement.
{"formula": "Mo2Co3Rh3", "space_group": "Pm", "property": "magnetic ground state among collinear orders", "method": {"name": "r²SCAN", "program": "dft", "known_error": "On metals of V to Ni other than oxides and halides in our tests, it told rightly whether a magnet has a net moment or is an antiferromagnet in 82 of 96, made strong magnets' net moments 14% too large on average, and gave moments to 13 of 22 that have no magnetic order. Its competing phases and elements may have used any of our builds. Put on one zero, their energies agreed within 0.13 meV per atom in nine of ten, but about one magnetic run in fifty ended in another state."}, "notes": ["The moments are spins alone, and a site's is that within a sphere whose radius is about 0.4 of its atom's shortest bond.", "A label such as Mo1 counts that element's sites, in the structure's order.", "r²SCAN puts the magnetic metals Cr, Fe and Co too low in energy beside many of their compounds, so one that has been made can seem unstable, most of all where that element is among its competing phases.", "Plain r²SCAN's moments in the antiferromagnetic metals that we tested were about right where the measured ones are large, but 1 to 2 μB too high where those are about 2 μB or less. Plain r²SCAN also gives moments, small or large, to many metals that have no magnetic order."], "caution": "Some of these results are doubtful; see the notes after them.", "structure": {"cell": {"a": 5.298, "b": 4.258, "c": 5.287, "beta": 119.51}, "sites": [["Mo", "1a", 0, 0, 0], ["Mo", "1b", 0.3376, 0.5, 0.6798], ["Co", "1a", 0.0113, 0, 0.5232], ["Co", "1a", 0.5043, 0, 0.0119], ["Co", "1b", 0.8482, 0.5, 0.6716], ["Rh", "1a", 0.5148, 0, 0.5162], ["Rh", "1b", 0.3389, 0.5, 0.1648], ["Rh", "1b", 0.8374, 0.5, 0.1777]], "relaxed_in": "r²SCAN", "starting_structure": "a calculated one from the Open Quantum Materials Database"}, "values": {"magnetic_order": "antiferromagnetic", "kind_of_order_is_decided_in_this_method": true, "net_moment_μB_per_formula_unit": 0.0, "site_moments_μB": {"Mo1": [0.1, -0.1], "Mo2": [0.14, -0.14], "Co1": [1.55, -1.55], "Co2": [1.64, -1.64], "Co3": [1.5, -1.5], "Rh1": [0.08, -0.08], "Rh2": [0.13, -0.13], "Rh3": [0.11, -0.11]}, "list_of_orders": [{"order": "the ground state's order (spins opposed in none of the Co1–Co3 pairs at 2.56 Å, none of the Co1–Co2 pairs at 2.63 Å, none at 2.68 Å and all of the Co2–Co3 pairs at 3.79 Å)", "energy_meV_per_magnetic_atom": -7.3}, {"order": "parallel spins", "energy_meV_per_magnetic_atom": 0}, {"order": "spins opposed in none of the Co1–Co3 pairs at 2.56 Å, all of the Co1–Co2 pairs at 2.63 Å, none at 2.68 Å and all of the Co2–Co3 pairs at 3.79 Å", "energy_meV_per_magnetic_atom": 3.3}, {"order": "spins opposed in all of the Co1–Co3 pairs at 2.56 Å, none of the Co1–Co2 pairs at 2.63 Å, none at 2.68 Å and none of the Co2–Co3 pairs at 3.79 Å", "energy_meV_per_magnetic_atom": 44}]}, "ground_state": {"method": "r²SCAN", "program": "dft", "energy_above_hull_meV_per_atom": 67}, "notes_on_the_results": {"notes": ["By their coarse meshes of k-points, the list's energies can be several meV off.", "Spins are parallel out to 3.70 Å, and opposed in all of the Co2–Co3 pairs at 3.78 Å and in none of the Co1–Co1 pairs at 4.26 Å. The spins form (1 0 −1) layers 1.4 to 3.1 Å apart, two up and two down.", "This is the lowest state found from 25 collinear starts. The list's distances and energies, per Co, are from rougher runs with fewer k-points, on the structure relaxed from parallel spins. With the two compared states relaxed and with the full k-points, this state lies 8.7 meV per Co below parallel spins. The list leaves out further states, from +6.2 up."]}}